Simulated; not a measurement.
{"formula": "HfFe6Ga6", "space_group": "Immm", "property": "relaxed structure and formation energy", "method": {"name": "r²SCAN", "program": "dft", "known_error": "On magnetic metals in our tests, it missed measured formation enthalpies by 0.08 eV per atom and volumes by 2% on average. Its competing phases and elements may have used one too. Put on one zero, their energies agreed within 0.13 meV per atom in nine of ten, but about one magnetic run in fifty ended in another state."}, "notes": ["A learned potential took the relaxation's first steps, and DFT finished it. No distortion of lower symmetry was looked for, except any that an order of spins or orbitals brings, so the crystal may be unstable against one.", "The values with spin–orbit coupling rest on a further run, with no atom moved and the spins started along c. All the others leave it out.", "The hull is built from a list of measured and predicted phases of these elements, in the same method. Most of those were relaxed by a learned potential and then loosely by DFT, which in a few left the potential's cell as it was.", "In our tests the cohesive energies of 22 transition metals missed by 0.4 eV per atom on average, and a compound carries its elements' errors in proportion.", "The states at the Fermi level are averaged over about 0.1 eV.", "A label such as Fe1 counts that element's sites, in the structure's order.", "The formation energy is relative to hcp Hf, ferromagnetic bcc Fe and α-Ga.", "Our list of phases has no other structure of this formula, so none was compared.", "r²SCAN puts the magnetic metals Cr, Fe and Co too low in energy beside many of their compounds, so one that has been made can seem unstable, most of all where that element is among its competing phases. In our tests, the formation energies of CoSb, Co₂P, Zr₂Co, HfCo₂, FeGe, FeSi and Cr₃Si lay about 0.1 to 0.2 eV per atom above measured ones, but those of Pt's alloys with Cr or Fe (CrPt₃, FePt, FePt₃ and Fe₃Pt) lay about as far below.", "r²SCAN can give a metal moments that are too large, or that the real one lacks, and can choose the wrong order."], "structure": {"cell": {"a": 4.982, "b": 8.441, "c": 8.554}, "sites": [["Hf", "2a", 0, 0, 0], ["Fe", "4h", 0, 0.2584, 0.5], ["Fe", "8k", 0.25, 0.25, 0.25], ["Ga", "4g", 0, 0.3312, 0], ["Ga", "4i", 0, 0, 0.3424], ["Ga", "4j", 0.5, 0, 0.1792]], "relaxed_in": "r²SCAN", "before_relaxation": {"source": "a calculated one from the Materials Project", "space_group": "Immm", "cell": {"a": 4.988, "b": 8.403, "c": 8.596}, "sites": [["Hf", "2a", 0, 0, 0], ["Fe", "4h", 0, 0.2559, 0.5], ["Fe", "8k", 0.25, 0.25, 0.25], ["Ga", "4g", 0, 0.3312, 0], ["Ga", "4i", 0, 0, 0.3406], ["Ga", "4j", 0.5, 0, 0.1731]]}}, "values": {"formation_energy_eV_per_atom": -0.246, "energy_above_hull_meV_per_atom": 0, "cohesive_energy_eV_per_atom": 4.2, "band_gap_eV": 0.0, "states_at_fermi_level_per_eV_per_atom": 0.37, "unenhanced_sommerfeld_coefficient_mJ_per_K2_per_mol_of_atoms": 0.86, "density_g_per_cm3": 8.6, "volume_Å3_per_atom": 13.83, "magnetic_order": "ferromagnetic", "kind_of_order_is_decided_in_this_method": true, "net_moment_μB_per_formula_unit": 13.88, "formation_energy_with_spin_orbit_eV_per_atom": -0.246, "band_gap_with_spin_orbit_eV": 0.0, "states_at_fermi_level_with_spin_orbit_per_eV_per_atom": 0.38, "dimensions_of_bonding": 3, "is_polar": false, "nearest_neighbours_Å": {"Fe–Fe": 2.48, "Fe–Ga": 2.52, "Hf–Ga": 2.8}, "neighbours": {"Hf": "8 Ga (2 at 2.80, 4 at 2.92 and 2 at 2.93 Å) and 12 Fe (4 at 3.22 and 8 at 3.25 Å)", "Fe1": "4 Fe at 2.48 Å, 6 Ga (2 at 2.55, 2 at 2.56 and 2 at 2.60 Å) and 2 Hf at 3.22 Å [distorted icosahedron]", "Fe2": "4 Fe (2 at 2.48 and 2 at 2.49 Å), 6 Ga (2 at 2.52 and 4 at 2.57 Å) and 2 Hf at 3.25 Å [icosahedron]", "Ga1": "6 Fe (4 at 2.57 and 2 at 2.60 Å), 1 Hf at 2.80 Å and 7 Ga (1 at 2.85, 2 at 3.09 and 4 at 3.17 Å)", "Ga2": "6 Fe (2 at 2.56 and 4 at 2.57 Å), 7 Ga (1 at 2.70, 2 at 2.86 and 4 at 3.17 Å) and 1 Hf at 2.93 Å", "Ga3": "6 Fe (4 at 2.52 and 2 at 2.55 Å), 5 Ga (2 at 2.86, 1 at 3.07 and 2 at 3.09 Å) and 2 Hf at 2.92 Å"}, "lowest_mixture_of_other_formulas": [{"formula": "Fe3Ga", "space_group": "Pm-3m", "share_of_atoms": 0.577, "formation_energy_eV_per_atom": -0.126, "structure_is_from": "the Materials Project"}, {"formula": "HfGa3", "space_group": "I4/mmm", "share_of_atoms": 0.308, "formation_energy_eV_per_atom": -0.412, "structure_is_from": "the Materials Project"}, {"formula": "FeGa3", "space_group": "P4_2/mnm", "share_of_atoms": 0.115, "formation_energy_eV_per_atom": -0.103, "structure_is_from": "the Materials Project"}], "energy_above_that_mixture_meV_per_atom": -35}, "notes_on_the_results": {"notes": ["The relaxed crystal is itself among the listed phases, one from the Materials Project, and the Materials Project or the COD lists a sample in its space group."]}, "run_times": {"relaxation_and_ground_state": ["r²SCAN single point, 2 runs (13 atoms): 12 s (48 k-points, spin-polarised) and 19 s (256 k-points, light settings) on 4 vCPUs.", "r²SCAN single point, 14 runs (spin-polarised): from 8 s (13 atoms, 256 k-points, light settings) to 2.5 min (52 atoms, 144 k-points) on 16 vCPUs (AMD EPYC), summing to 8.7 min.", "r²SCAN relaxation, 5 runs (spin-polarised): from 24 s (13 atoms, 256 k-points, 6 steps) to 3.0 min (52 atoms, 64 k-points, 6 steps) on 16 vCPUs (AMD EPYC), summing to 6.4 min.", "r²SCAN single point, 2 runs (spin-polarised, light settings): 27 s (26 atoms, 128 k-points) and 47 s (13 atoms, 256 k-points) on 16 vCPUs (AMD EPYC).", "r²SCAN single point with band energies (13 atoms, 576 k-points, bands at 228 k-points, spin-polarised): 49 s on 16 vCPUs (AMD EPYC).", "r²SCAN single point with density of states (13 atoms, 144 k-points, 1,152-point k-mesh for the density of states, spin-polarised): 23 s on 16 vCPUs (AMD EPYC).", "r²SCAN+SOC single point with density of states (13 atoms, 144 k-points, 1,152-point k-mesh for the density of states): 3.9 min on 16 vCPUs (AMD EPYC).", "Together these used 5.8 vCPU-hours."]}}